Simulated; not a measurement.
{"formula": "Ag2Zn4Al5", "space_group": "Pbam", "property": "Bader charges", "method": {"name": "r²SCAN, with Bader's analysis of the density", "program": "our DFT code", "known_error": "In our tests on over 100 crystals, our DFT code's and VASP's mean charges of an element differed by 0.01 e in the median, and by about 0.3 e at most, in perchlorates, where our DFT code's match a calculation with all the electrons."}, "notes": ["Sites are numbered by element in the order of the structure's list, and are given only where an element's atoms differ by 0.05 e or more.", "A Bader charge is not an oxidation state: in a salt it's usually smaller, and in an alloy it also counts how the atoms share the space.", "Our own script averages the atoms' charges, and gives any maximum of the density on a bond between two like atoms of a non-metal or metalloid to those atoms.", "Electrons between the atoms, as in an electride, count as an atom's unless the density has a maximum there."], "structure": {"cell": {"a": 6.129, "b": 14.905, "c": 3.884}, "sites": [["Ag", "4g", 0.0271, 0.2865, 0], ["Zn", "4g", 0.0987, 0.8822, 0], ["Zn", "4g", 0.1975, 0.5466, 0], ["Al", "2b", 0, 0, 0.5], ["Al", "4h", 0.095, 0.4156, 0.5], ["Al", "4h", 0.1956, 0.1765, 0.5]], "relaxed_in": "r²SCAN", "starting_structure": "a calculated one from the Alexandria database"}, "values": {"mean_charges_e": {"Ag": -0.9, "Zn": -0.42, "Al": 0.7}, "charges_of_unlike_sites_e": {"Al1": 0.66, "Al2": 0.62, "Al3": 0.79}, "mean_basin_volumes_Å3": {"Ag": 22.1, "Zn": 16.5, "Al": 13.4}}, "ground_state": {"method": "r²SCAN", "program": "our DFT code", "energy_above_hull_meV_per_atom": 96, "magnetic_order": "none"}, "run_times": {"this_property": ["Our DFT code, r²SCAN single point with Bader charges (22 atoms, 264 k-points): 36 s on 16 vCPUs (Intel Xeon)."]}}